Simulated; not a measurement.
{"formula": "HfPdSn", "space_group": "F-43m", "property": "refractive index and optical absorption", "method": {"name": "r²SCAN by independent particles, moved to HSE06's gap, without excitons, local fields, phonons or spin–orbit coupling", "program": "dft", "known_error": "In our tests on 54 crystals with direct gaps over 1.2 eV, it missed the refractive index measured below the gap by 3% on average, while Abbe numbers were about a quarter too high, and absorption near the edge was often only half the measured."}, "notes": ["The onsets share the error of HSE06's gap. In our tests on nine compounds of Pd, Pt or Ir without moments, none an oxide, fluoride or chloride, HSE06 missed the measured gap by 0.3 eV on average, either way.", "The remaining notes are on the crystal's structure and ground state.", "In an intermetallic compound, boride, carbide or silicide of a transition metal, the gap in r²SCAN can be too wide as well as too narrow."], "caution": "Some of these results are doubtful; see the notes after them.", "structure": {"cell": {"a": 6.323}, "sites": [["Hf", "4a", 0, 0, 0], ["Pd", "4c", 0.25, 0.25, 0.25], ["Sn", "4b", 0.5, 0.5, 0.5]], "relaxed_in": "r²SCAN", "starting_structure": "a measured one from the Crystallography Open Database"}, "values": {"refractive_index_at_long_wavelengths": 4.08, "electronic_permittivity": 16.7, "refractive_index_at_589_nm": 5.17, "abbe_number": null, "onset_of_direct_absorption_at_1_per_μm_eV": 1.76, "onset_above_band_gap_eV": 1.19, "onset_of_direct_absorption_at_10_per_μm_eV": 1.86, "direct_absorption_at_589_nm_per_μm": 47, "efficiency_of_an_ideal_solar_cell_0.5_μm_thick_by_direct_absorption_percent": 5.3}, "ground_state": {"method": "r²SCAN", "program": "dft", "energy_above_hull_meV_per_atom": 0, "magnetic_order": "none"}, "notes_on_the_results": {"notes": ["Every transition is moved up by 0.20 eV, which makes the least direct gap 1.76 eV, as in HSE06. The band gap in HSE06 is 0.57 eV, and without phonons nothing is absorbed between the two.", "The transition across r²SCAN's least direct gap, at X, is allowed: its Kane energy 2|p|²/m is 2.1 eV, as a mean over polarisations. That is summed over the 2 transitions within about 0.03 eV of the lowest.", "Up to 9 eV, the mean ε₂, smoothed, has peaks of 22 at 2.1 eV, 25 at 3.2 eV, 14 at 4.5 eV and 13 at 5.7 eV.", "Light of 589 nm lies above the direct gap, so the index there is the real part of a complex one, which we haven't tested and which can change fast with the wavelength. The index doesn't rise from 656 nm to 486, where it is 6.47 and 4.34, so it has no Abbe number.", "Sunlight (AM1.5G) offers 63.7 mA/cm² above the band gap of 0.57 eV, of which a film 500 nm thick on a mirror, with no reflection at its front, absorbs 20.7. With only the radiative loss of a perfect absorber with that gap, a film's efficiency would be 5.3%. That counts only direct absorption. With so indirect a gap a real film also absorbs with a phonon's help, as silicon does, and could be far more efficient.", "Spin–orbit coupling, which is left out, narrows the least direct gap by 0.20 eV, and may move the onsets by as much. A solar cell's efficiency could be far from this one."]}, "run_times": {"this_property": ["HSE06 single point (3 atoms, 6×6×6 k-mesh): 5 s on 16 vCPUs (AMD EPYC).", "r²SCAN single point with independent-particle optics, 2 runs (3 atoms, 8×8×8 k-mesh): 10 s (1 k-point for the optics, 16 empty bands) and 29 s (23 empty bands) on 4 vCPUs (Intel Xeon).", "Together these used 3.9 vCPU-minutes."]}}